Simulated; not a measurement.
{"formula": "BaAg5", "space_group": "P6/mmm", "property": "Raman spectrum", "method": {"name": "harmonic modes at Γ, from force constants by perturbation theory in r²SCAN", "program": "The DFT code, with our own scripts for the modes and their symmetries", "known_error": "In our tests on 8 metals, half of 23 measured Raman lines were met within 2.1%, but three were 13 to 15% off."}, "notes": ["The lines' areas aren't calculated.", "The k-points can move a metal's low modes far: in our tests a denser mesh raised one by half in one metal, and made a large imaginary one real in another."], "caution": "Some of these results are doubtful; see the notes after them.", "values": {"lines_allowed_by_symmetry": 1, "strongest_line_cm-1": 81, "strongest_line_percent_of_area": null, "strongest_line_efficiency_1e-9_per_cm_per_sr": null, "total_efficiency_1e-9_per_cm_per_sr": null, "lines": [{"frequency_cm-1": 81, "symmetry": "E2g", "kinetic_energy_and_motion": "Ag 100%"}], "optical_modes_by_where_symmetry_allows_them": {"Raman": "E2g", "infrared": "2A2u + 3E1u", "neither Raman nor infrared": "B1g + B1u + B2u + E2u"}}, "structure": {"cell": {"a": 5.851, "c": 4.589}, "sites": [["Ba", "1a", 0, 0, 0], ["Ag", "2c", "1/3", "2/3", 0], ["Ag", "3g", 0.5, 0, 0.5]], "relaxed_in": "r²SCAN", "starting_structure": "a measured one from the Crystallography Open Database"}, "ground_state": {"method": "r²SCAN", "program": "dft", "energy_above_hull_meV_per_atom": 0, "magnetic_order": "none"}, "notes_on_the_results": {"notes": ["In r²SCAN the crystal has no gap, so any laser would be in resonance.", "A separate calculation of its harmonic spectrum, by frozen waves, found no imaginary mode at its own wavevectors."]}, "run_times": {"this_property": ["r²SCAN DFPT Γ-point phonons with their ground state (6 atoms, 891 k-points): 7.4 min on 16 vCPUs (AMD EPYC)."]}}